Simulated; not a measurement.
{"material": "amorphous Sb₃₃Ge₃₁Te₃₆", "nominal_atomic_percent": {"Ge": 31.0, "Sb": 33.0, "Te": 36.0}, "how_its_cells_were_made": "A learned potential (a NEP) cooled 6 melts of about 100 atoms (starting temperature 1200 K) at 0.7 to 2.1 K/ps, under 0.3 GPa, and another, PET-MAD, annealed them. VASP, in r²SCAN+rVV10 without spin, then relaxed each glass's atoms and volume at 0 K. The melts were cooled under a load, which was chosen to bring six trial glasses near their measured densities. So fast a quench leaves more disorder than a real glass has, and the composition may really crystallise or unmix.", "cell": "Number 2 of 6. One cell's values scatter about the glass's.", "atoms_in_the_cell": {"Ge": 32, "Sb": 34, "Te": 37}, "structure": {"method": "A learned potential's quench, last relaxed in r²SCAN+rVV10 by our DFT code.", "cubic_cell_side_angstrom": 14.903, "positions_angstrom": {"Ge": [[5.21, 8.06, 13.27], [1.16, 6.04, 6.4], [11.44, 13.27, 1.86], [2.01, 9.72, 4.96], [12.62, 8.25, 9.25], [14.21, 9.47, 7.8], [4.65, 0.98, 3.25], [8.57, 2.81, 12.44], [11.7, 14.88, 3.82], [3.52, 2.01, 10.59], [0.2, 8.27, 5.86], [14.49, 13.21, 6.69], [14.77, 1.69, 8.68], [13.79, 0.17, 5.17], [13.09, 8.67, 11.64], [4.11, 8.55, 5.74], [6.56, 7.99, 5.68], [10.83, 8.61, 5.04], [14.83, 5.29, 10.25], [13.4, 11.67, 14.07], [11.14, 0.3, 7.61], [6.29, 4.14, 7.61], [7.72, 0.38, 11.88], [7.52, 6.59, 3.89], [7.98, 1.17, 4.79], [11.82, 0.6, 11.72], [4.07, 13.15, 11.79], [14.74, 3.83, 14.66], [9.18, 1.37, 8.59], [6.58, 6.64, 7.77], [9.95, 0.32, 0.4], [6.66, 8.05, 9.79]], "Sb": [[4.02, 9.2, 8.33], [14.46, 7.97, 1.25], [2.2, 5.53, 8.83], [1.49, 10.62, 8.88], [0.74, 0.92, 3.32], [4.42, 3.04, 6.0], [11.95, 13.65, 9.65], [0.06, 6.95, 12.4], [14.2, 2.81, 11.05], [14.78, 13.97, 9.27], [1.38, 2.29, 13.05], [0.58, 13.45, 1.72], [13.18, 4.56, 3.15], [13.98, 11.16, 11.54], [12.88, 2.23, 6.73], [6.89, 0.12, 9.27], [5.18, 3.06, 14.0], [2.39, 2.75, 8.24], [12.86, 5.19, 13.3], [7.98, 10.32, 5.73], [7.49, 1.36, 0.76], [7.77, 7.9, 1.56], [6.86, 5.24, 0.26], [5.02, 11.96, 7.49], [6.8, 10.23, 13.73], [8.38, 5.52, 12.77], [5.46, 10.92, 11.2], [4.92, 8.85, 2.18], [1.98, 12.01, 6.41], [8.79, 3.7, 1.8], [5.89, 6.14, 11.56], [1.01, 10.68, 13.71], [10.2, 9.22, 8.57], [10.72, 8.52, 12.9]], "Te": [[6.38, 4.24, 3.6], [9.84, 13.96, 5.58], [6.85, 14.3, 2.65], [11.01, 2.56, 4.12], [2.91, 13.83, 3.7], [3.3, 9.19, 11.84], [5.67, 14.55, 13.36], [12.66, 11.31, 6.74], [3.38, 6.12, 5.01], [9.77, 13.95, 12.9], [0.32, 3.85, 5.27], [6.04, 3.03, 9.99], [3.74, 7.1, 0.31], [9.0, 6.64, 9.01], [13.12, 14.2, 14.75], [5.68, 11.52, 4.69], [12.75, 5.73, 8.71], [5.69, 0.49, 6.29], [0.86, 5.45, 1.68], [7.77, 12.28, 8.45], [10.41, 2.66, 10.51], [9.95, 6.14, 4.74], [13.38, 2.31, 1.44], [4.93, 11.21, 0.65], [9.3, 9.97, 3.19], [8.68, 3.28, 6.88], [10.53, 2.78, 14.29], [11.43, 10.25, 0.11], [3.38, 2.29, 1.07], [1.97, 13.32, 13.34], [13.33, 7.83, 3.97], [3.54, 14.33, 9.53], [13.61, 11.97, 3.17], [1.77, 9.84, 2.41], [9.6, 10.38, 11.07], [3.02, 4.55, 12.6], [11.89, 6.34, 0.79]]}}, "density": {"method": "The volume that VASP's r²SCAN+rVV10 gave after the learned potential's quench.", "known_error": "It was about 4% under the measured density in 32 chalcogenide glasses and films.", "g_per_cm3": 5.61}, "thermal_conductivity": {"method": "Calculated by the harmonic theory of Allen and Feldman, in r²SCAN+rVV10 without spin, by our plane-wave PAW DFT code. That relaxed the cell's atoms again at its volume, to 0.003 eV/Å, and found its force constants by perturbation theory, at 300 eV and Γ. They were interpolated to 4×4×4 wavevectors. The long-ranged forces of the Born charges are left out in this cell, where the filled and empty levels at that k-point, which may be a defect's, lie within 0.5 eV, and the levels there are smeared by 0.05 eV. A mode's diffusivity sums its couplings to the others by the heat flux, and we gave that sum's delta function a Gaussian's standard deviation of 0.3 meV, which is four spacings of the lower half of the modes. The modes have Bose–Einstein statistics, and the structure is frozen at every temperature. Anharmonicity, the long free paths of sound waves, any electrons' heat and a film's interfaces are left out.", "known_error": "It usually reads low, and it failed its check on changes. For about 35 chalcogenide glasses and films at room temperature, it gave a median of about 0.75 of the measured value, and 0.6 to 1.15 for eight in ten. Most bulk selenides read about 0.7, as did Ge₂Sb₂Te₅, the best-measured film, while one laboratory's films and two Te-rich glasses mostly read high. It followed the changes among bulk Ge–Ga–Se glasses, but among like tellurides it did worse than assuming none. Other temperatures are unchecked, and many such glasses soften or crystallise below 600 K.", "at_300_k_w_per_m_k": 0.146, "along_x_y_and_z_at_300_k_w_per_m_k": [0.144, 0.138, 0.157], "by_temperature_w_per_m_k": {"100 K": 0.137, "150 K": 0.143, "200 K": 0.145, "250 K": 0.146, "300 K": 0.146, "400 K": 0.147, "500 K": 0.147, "600 K": 0.147}}, "notes_on_the_results": {"remarks": ["1 of the 6 melts showed Bragg peaks at first, and ended amorphous only when cooled again, faster."]}, "run_times": ["r²SCAN+rVV10 relaxation, perturbation theory and Allen–Feldman sums in our DFT code (103 atoms): 3,471 s on 16 vCPUs (AMD EPYC)."]}